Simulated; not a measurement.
{"formula": "Ca2Ni4SnGe3", "space_group": "P-4m2", "property": "relaxed structure and formation energy", "method": {"name": "r²SCAN", "program": "dft", "known_error": "On alloys and other crystals with few anions or none in our tests, it missed measured formation enthalpies by 0.05 eV per atom and volumes by 1.5% on average. Its competing phases and elements may have used any of our builds. Put on one zero, their energies agreed within 0.13 meV per atom in nine of ten, but about one magnetic run in fifty ended in another state."}, "notes": ["A learned potential took the relaxation's first steps, and DFT finished it. No distortion of lower symmetry was looked for, except any that an order of spins or orbitals brings, so the crystal may be unstable against one.", "The values with spin–orbit coupling rest on a further run, with no atom moved. All the others leave it out.", "The hull is built from a list of measured and predicted phases of these elements, in the same method. Most of those were relaxed by a learned potential and then loosely by DFT, which in a few left the potential's cell as it was.", "In our tests the cohesive energies of 22 transition metals missed by 0.4 eV per atom on average, and a compound carries its elements' errors in proportion.", "The states at the Fermi level are averaged over about 0.1 eV.", "A label such as Ni1 counts that element's sites, in the structure's order.", "Our list of phases has no other structure of this formula, so none was compared.", "r²SCAN puts grey tin, the reference for Sn, about 0.1 eV per atom too far below white tin, the metal (against the real difference in Mehl et al., arXiv:2010.07168). So a metal's formation energy can be about 0.1 eV too high for each Sn atom, as our fit to measured intermetallics also finds, with a wide scatter. That changes its energy above the hull only where elemental Sn is a competing phase."], "values": {"formation_energy_eV_per_atom": -0.487, "energy_above_hull_meV_per_atom": 36, "cohesive_energy_eV_per_atom": 4.25, "band_gap_eV": 0.0, "states_at_fermi_level_per_eV_per_atom": 0.51, "unenhanced_sommerfeld_coefficient_mJ_per_K2_per_mol_of_atoms": 1.19, "density_g_per_cm3": 6.39, "volume_Å3_per_atom": 16.94, "magnetic_order": "none", "formation_energy_with_spin_orbit_eV_per_atom": -0.486, "band_gap_with_spin_orbit_eV": 0.0, "states_at_fermi_level_with_spin_orbit_per_eV_per_atom": 0.51, "dimensions_of_bonding": 3, "is_polar": false, "nearest_neighbours_Å": {"Ni–Ge": 2.36, "Ni–Sn": 2.5, "Ca–Ni": 3.14}, "neighbours": {"Ca": "8 Ni (4 at 3.14 and 4 at 3.15 Å), 6 Ge (4 at 3.16 and 2 at 3.31 Å) and 2 Sn at 3.31 Å [1 more Ge at 3.53 Å]", "Ni1 and Ni2": "4 Ge at 2.38 Å, 4 Ni at 2.93 Å and 4 Ca at 3.14 Å", "Ni3": "3 Ge (1 at 2.36 and 2 at 2.50 Å), 2 Sn at 2.50 Å and 4 Ca at 3.15 Å", "Sn": "4 Ni at 2.50 Å, 4 Ge at 2.93 Å and 4 Ca at 3.31 Å [distorted cuboctahedron]", "Ge1": "4 Ni at 2.50 Å, 4 Sn at 2.93 Å and 4 Ca at 3.31 Å [distorted cuboctahedron]", "Ge2": "5 Ni (1 at 2.36 and 4 at 2.38 Å) and 4 Ca at 3.16 Å [1 more Ca at 3.53 Å]"}, "shortest_distances_of_other_pairs_Å": {"Ge–Ge": 3.75}, "lowest_mixture_of_other_formulas": [{"formula": "CaNi2Ge2", "space_group": "I4/mmm", "share_of_atoms": 0.6, "formation_energy_eV_per_atom": -0.557, "structure_is_from": "the Materials Project"}, {"formula": "CaNi5Ge3", "space_group": "Cmcm", "share_of_atoms": 0.18, "formation_energy_eV_per_atom": -0.425, "structure_is_from": "Alexandria"}, {"formula": "CaSn", "space_group": "Cmcm", "share_of_atoms": 0.12, "formation_energy_eV_per_atom": -0.75, "structure_is_from": "the Materials Project"}, {"formula": "Ni3Sn2", "space_group": "Pnma", "share_of_atoms": 0.1, "formation_energy_eV_per_atom": -0.215, "structure_is_from": "the Materials Project"}], "energy_above_that_mixture_meV_per_atom": 36}, "structure": {"cell": {"a": 4.14, "c": 9.881}, "sites": [["Ca", "2g", 0, 0.5, 0.2389], ["Ni", "1a", 0, 0, 0], ["Ni", "1b", 0.5, 0.5, 0], ["Ni", "2g", 0, 0.5, 0.6423], ["Sn", "1c", 0.5, 0.5, 0.5], ["Ge", "1d", 0, 0, 0.5], ["Ge", "2g", 0, 0.5, 0.8813]], "relaxed_in": "r²SCAN", "before_relaxation": {"source": "a calculated one from the Alexandria database", "space_group": "P-4m2", "cell": {"a": 4.178, "c": 10}, "sites": [["Ca", "2g", 0, 0.5, 0.2388], ["Ni", "1a", 0, 0, 0], ["Ni", "1b", 0.5, 0.5, 0], ["Ni", "2g", 0, 0.5, 0.6439], ["Sn", "1c", 0.5, 0.5, 0.5], ["Ge", "1d", 0, 0, 0.5], ["Ge", "2g", 0, 0.5, 0.8816]]}}, "notes_on_the_results": {"notes": ["The formation energy is relative to fcc Ca, ferromagnetic fcc Ni, grey Sn and diamond Ge.", "No lower state came from starting with parallel or opposed spins. The first, coarse run had moments, which died in the relaxation."]}, "run_times": {"relaxation_and_ground_state": ["The learned potential PET-OMat, first guess at the structure, which DFT may not use (10 atoms): 11 s on 4 vCPUs (AMD EPYC).", "r²SCAN single point, 10 runs: from 13 s (10 atoms, 64 k-points, spin-polarised) to 66 s (20 atoms, 98 k-points, spin-polarised, light settings) on 4 vCPUs (AMD EPYC), summing to 4.0 min.", "r²SCAN single point, 2 runs (20 atoms, spin-polarised, light settings): 22 s (108 k-points) and 30 s (128 k-points) on 16 vCPUs (AMD EPYC).", "r²SCAN relaxation, 3 runs (10 atoms): from 16 s to 23 s (both of those: 256 k-points, spin-polarised, 5 steps) on 16 vCPUs (AMD EPYC), summing to 55 s.", "r²SCAN single point with band energies (10 atoms, 256 k-points, bands at 144 k-points): 14 s on 16 vCPUs (AMD EPYC).", "r²SCAN single point with density of states (10 atoms, 147 k-points, 1,176-point k-mesh for the density of states): 31 s on 4 vCPUs (AMD EPYC).", "r²SCAN+SOC single point with density of states (10 atoms, 147 k-points, 1,176-point k-mesh for the density of states): 37 s on 16 vCPUs (AMD EPYC).", "Together these used 61 vCPU-minutes."]}}